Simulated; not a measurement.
{"formula": "Cs2CdSn3Se8", "space_group": "P2_12_12_1", "property": "point defect", "of": {"defect": "Cd on Cs's site", "site": ["Cs", "4a", 0.2442, 0.1844, 0.1565]}, "method": {"name": "HSE06 supercell at one k-point, with the atoms held where r²SCAN+rVV10 left them after a search in PBEsol, and corrected for its size", "program": "VASP 6.6.1, with our DFT code for the band gap and the permittivities, and pydefect 0.10.1 for the correction"}, "notes": ["Only the nearest neighbours are listed, so longer bonds may be left out.", "The remaining notes are on the crystal's structure and ground state.", "The gap in r²SCAN+rVV10 is typically 20 to 30% too narrow, by our tests."], "caution": "Some of these results are doubtful; see the notes after them.", "values": {"host_band_gap_eV": 2.02, "stable_charges": null, "transition_levels": [{"charges": "+1/-1", "above_valence_band_eV": null, "below_conduction_band_eV": null}]}, "structure": {"cell": {"a": 7.962, "b": 12.67, "c": 18.559}, "sites": [["Cs", "4a", 0.2442, 0.1844, 0.1565], ["Cs", "4a", 0.249, 0.8787, 0.0499], ["Cd", "4a", 0.0169, 0.9978, 0.3461], ["Sn", "4a", 0.0077, 0.479, 0.6535], ["Sn", "4a", 0.2341, 0.4258, 0.9847], ["Sn", "4a", 0.2393, 0.4433, 0.3231], ["Se", "4a", 0.0088, 0.1163, 0.9499], ["Se", "4a", 0.0151, 0.107, 0.7376], ["Se", "4a", 0.0253, 0.8751, 0.2298], ["Se", "4a", 0.0337, 0.8682, 0.4587], ["Se", "4a", 0.2358, 0.6323, 0.1588], ["Se", "4a", 0.2352, 0.6239, 0.9542], ["Se", "4a", 0.2411, 0.8596, 0.8506], ["Se", "4a", 0.2411, 0.6418, 0.3546]], "relaxed_in": "r²SCAN+rVV10", "starting_structure": "a measured one from the Crystallography Open Database"}, "ground_state": {"method": "r²SCAN+rVV10", "program": "our DFT code", "energy_above_hull_meV_per_atom": 0, "magnetic_order": "none"}, "notes_on_the_results": {"notes": ["Charges from +1 to −1 were calculated, in a supercell of 112 atoms whose images lie 15.0 Å apart. There, at one mean-value k-point, away from Γ, VASP relaxed 13 defect structures with PBEsol, and then, with r²SCAN+rVV10, the best at each charge that the defect held. A relaxation stops, often at its first step in the second functional, once it is predicted to gain under 4 meV more in the first or 8 meV in the second, and that gain is counted. One that runs out of steps may have up to 50 meV left. The size correction (after Kumagai and Oba) uses a static permittivity taken as 7.8 to 11.7 by axis. In our DFT code's perturbation theory with r²SCAN a polar vibration is too near zero in frequency to fix the permittivity, and that vibration is taken as real and very soft. Of two sites it is on the one that is lowest at a charge of +1, by 0.48 eV in PBEsol. Its other charges were started only there, and on another site its levels may differ.", "VASP then ran HSE06 on four of the defect's structures and on the perfect cell, with the atoms held. Those are the states that were stable in r²SCAN or might become so, and the hybrid hasn't tested any other charge. The valence-band top is the perfect cell's highest level, moved by r²SCAN's step from its k-point to the true top, and the gap of 2.0 eV is HSE06's by our DFT code. These values leave out spin–orbit coupling, which narrows the ground state's gap by 0.08 eV.", "As the Fermi level rises through the gap, the defect's charge seems to go from +1 to −1. (+1/−1) isn't settled: at a charge of 0, the study in r²SCAN, with self-interaction taken out, traps its electron, and the hybrid binds it less than that study does, and by under 0.6 eV if at all, on a structure from that study. Whatever that state's energy, the charges +1 and −1 cross 1.78 eV above the valence-band top and 0.24 eV below the conduction-band bottom, so the donor level is at least that deep. The charge of −1 may not be stable at all, since the state at a charge of 0 may lie lower.", "Counting from the valence-band top, the study from r²SCAN+rVV10's energies, in the same gap, has (+1/0) at 1.56 eV; (0/−1) unsettled at 1.83 eV. That study's energy at a charge of 0 isn't plain r²SCAN's, whose self-interaction tends to spread a carrier. The trapped electron's energy is taken from its orbital, as calculated in the same structure without that carrier. Not all of that study's levels are settled.", "At a charge of +1, it has 5 Se at 2.69 to 4.01 Å and 1 Sn at 4.42 Å, where Cs had 10 Se at 3.65 to 4.42 Å, 1 Cs at 4.35 Å and 1 Sn at 4.42 Å (of which 1 Cs is now 5.32 Å away and 5 Se are now 4.50 to 5.30 Å away), and lies 1.3 Å off the site, and one Se atom has moved 1.3 Å towards the defect's site. At a charge of −1, it has 4 Se at 2.64 to 2.82 Å and 1 Sn at 4.44 Å, where Cs had 10 Se at 3.65 to 4.42 Å, 1 Cs at 4.35 Å and 1 Sn at 4.42 Å (of which 1 Cs is now 5.63 Å away and 6 Se are now 4.42 to 5.59 Å away), and lies 1.6 Å off the site, and 2 Se atoms have moved 1.1 to 1.4 Å off their sites.", "With self-interaction taken out, the study in r²SCAN traps an electron 0.45 eV from the conduction-band bottom, at a charge of 0. Methods can differ by half an eV or more on such a carrier, even on one structure.", "These further numbers aren't settled. A state at a charge of 0 isn't counted, since a carrier is bound less than in r²SCAN with its self-interaction taken out. If it is counted, then by HSE06's own states, at +1, 0 and −1, the metastable (+1/0) lies 0.20 eV below the conduction-band bottom."], "on_the_method": {"known_error": "This sort of defect wasn't checked systematically, but donors' levels deeper than 0.1 eV were 0.3 eV from measured ones on average, and anion vacancies' 0.5 eV."}}, "run_times": {"this_property": ["Our DFT code, r²SCAN single point, 2 runs (56 atoms): 22 s (6 k-points) and 2.6 min (24 k-points) on 16 vCPUs.", "Our DFT code, r²SCAN single point with band energies, 3 runs (56 atoms, 6 k-points): from 2.4 min (bands at 27 k-points) to 6.4 min (bands at 14 k-points) on 16 vCPUs (Intel Xeon), summing to 13 min.", "Our DFT code, HSE06 single point with band energies (56 atoms, 4 k-points, bands at 1 k-point): 24 min on 32 vCPUs (Intel Xeon).", "Our DFT code, r²SCAN single point with band energies (56 atoms, 18 k-points, bands at 4 k-points): 55 s on 16 vCPUs (AMD EPYC).", "Our DFT code, r²SCAN DFPT Γ-point phonons, permittivity and Born charges with their ground state (56 atoms, 12 k-points, 24-point k-mesh for the density and further k-points of its own for the field's response): 31 min on 16 vCPUs (AMD EPYC).", "pydefect, finite-size charge corrections, 22 runs: 2 to 7 s each on 4 vCPUs, summing to 67 s.", "Its runs, timed or not, include those on the perfect crystal, and the semilocal search for the defect's structures."]}}